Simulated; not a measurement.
{"formula": "Fe2N", "space_group": "P-31m", "property": "Raman spectrum", "method": {"name": "harmonic modes at Γ, from force constants by displacements in r²SCAN", "program": "The DFT code, with our own scripts for the modes and their symmetries", "known_error": "In our tests on 8 metals, half of 23 measured Raman lines were met within 2.1%, but three were 13 to 15% off."}, "notes": ["Only a few kinds of bond are examined in naming a mode's motion, so it may also stretch others.", "The lines' areas aren't calculated.", "The magnetic order has less symmetry than the atoms, and the modes are averaged over its domains, so any splitting that it causes is left out.", "Scattering by magnons is left out.", "The k-points can move a metal's low modes far: in our tests a denser mesh raised one by half in one metal, and made a large imaginary one real in another.", "The remaining notes are on the crystal's structure and ground state.", "r²SCAN can give a metal moments that are too large, or that the real one lacks, and can choose the wrong order."], "caution": "Some of these results are doubtful; see the notes after them.", "values": {"lines_allowed_by_symmetry": 6, "strongest_line_cm-1": null, "strongest_line_percent_of_area": null, "strongest_line_efficiency_1e-9_per_cm_per_sr": null, "total_efficiency_1e-9_per_cm_per_sr": null, "lines": [{"frequency_cm-1": 178, "symmetry": "Eg", "kinetic_energy_and_motion": "Fe 99%"}, {"frequency_cm-1": 188, "symmetry": "Eg", "kinetic_energy_and_motion": "Fe 99%"}, {"frequency_cm-1": 212, "symmetry": "A1g", "kinetic_energy_and_motion": "Fe 100%"}, {"frequency_cm-1": 231, "symmetry": "Eg", "kinetic_energy_and_motion": "Fe 98%"}, {"frequency_cm-1": 337, "symmetry": "A1g", "kinetic_energy_and_motion": "Fe 100%"}, {"frequency_cm-1": 572, "symmetry": "Eg", "kinetic_energy_and_motion": "N 96%; stretches Fe–N"}], "optical_modes_by_where_symmetry_allows_them": {"Raman": "2A1g + 4Eg", "infrared": "3A2u + 4Eu", "neither Raman nor infrared": "A1u + 2A2g"}}, "structure": {"cell": {"a": 4.902, "c": 4.362}, "sites": [["Fe", "6k", 0.3426, 0, 0.2384], ["N", "1a", 0, 0, 0], ["N", "2d", "1/3", "2/3", 0.5]], "relaxed_in": "r²SCAN", "starting_structure": "a calculated one from the Materials Project"}, "ground_state": {"method": "r²SCAN", "program": "dft", "energy_above_hull_meV_per_atom": 108, "magnetic_order": "ferrimagnetic", "kind_of_order_is_decided_in_this_method": false}, "notes_on_the_results": {"notes": ["In frozen waves, with the same functional and other k-points, the mode nearest to the one at 231 cm⁻¹ lies at 216, so that frequency is doubtful.", "In frozen waves, with the same functional and other k-points, the mode nearest to the one at 572 cm⁻¹ lies at 600, so that frequency is doubtful.", "In r²SCAN the crystal has no gap, so any laser would be in resonance.", "A separate calculation of its harmonic spectrum, by frozen waves, found no imaginary mode at its own wavevectors.", "The remaining notes are on the crystal's structure and ground state.", "The magnetic order is undecided, since the lowest states are too close to rank with confidence.", "In its magnetic order, a distortion strains the crystal by up to 2.9% and shifts atoms by up to 0.07 Å, which is averaged out in the structure that is given."]}, "run_times": {"this_property": ["r²SCAN finite-difference Γ-point phonons with their ground state (9 atoms, 1,024 k-points, spin-polarised): 21 min on 16 vCPUs (AMD EPYC)."]}}